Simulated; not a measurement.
{"formula": "K3YF6", "space_group": "P2_1/c", "property": "a first look at the phonon spectrum and its stability", "method": {"name": "harmonic phonons in a learned potential, starting from the crystal as relaxed in r²SCAN", "program": "the learned potential PET-OMat", "settings": {"potential": "PET-OMat"}, "run_in": "PET-OMat", "by_quantity": ["standard entropy: PET-OMat, harmonic, on a structure that the potential relaxed and DFT didn't, at 298 K", "heat capacity: PET-OMat, harmonic, at constant volume, on a structure that the potential relaxed and DFT didn't, at 298 K", "highest phonon at Γ without LO–TO splitting: PET-OMat, harmonic, on a structure that the potential relaxed and DFT didn't"], "in_general": "The potential, and not DFT, relaxes the crystal. Force constants come from moving each atom in a supercell. A potential has no electric fields or spins, so the LO–TO splitting is missing. In PET-MAD, 14 of 217 non-magnetic crystals known at room temperature have imaginary modes, and nine in ten of the stable ones' entropies lie within 8% of measured ones (CRC Handbook; Robie and Hemingway, 1995). The potential gives the forces, and no DFT is run. Our own scripts relax the crystal, and find the force constants and frequencies at the calculated wavevectors. phonopy interpolates, and the scripts sum over its modes."}, "notes": ["Dispersion: every mode's frequency in cm⁻¹ along three lines from Γ, in the reciprocal axes of the conventional cell, up to the wave that doubles the primitive cell. A point with * is interpolated."], "caution": "Some of these results are doubtful; see the notes after them.", "values": {"has_no_imaginary_phonon_by_a_learned_potential": true, "lowest_optical_phonon_at_Γ_(negative_if_imaginary)_by_a_learned_potential_in_cm⁻¹": 38, "highest_phonon_at_Γ_without_the_LO_shift_by_a_learned_potential_in_cm⁻¹": 445, "lowest_phonon_among_the_waves_that_double_the_cell_(negative_if_imaginary)_by_a_learned_potential_in_cm⁻¹": 10, "most_imaginary_phonon_(negative_or_0_if_there_is_none)_by_a_learned_potential_in_cm⁻¹": 0, "top_of_the_phonon_spectrum_by_a_learned_potential_in_cm⁻¹": 452, "mean_phonon_frequency_by_a_learned_potential_in_cm⁻¹": 182, "ratio_of_the_lowest_phonon_gap's_upper_edge_to_its_lower_(1_if_there_is_no_gap)_by_a_learned_potential": 1.34, "zero-point_energy_by_a_learned_potential_in_meV_per_atom": 33.9, "vibrational_entropy_at_298_K_by_a_learned_potential_in_J/(K·mol_of_atoms)": 34.6, "harmonic_heat_capacity_at_298_K_by_a_learned_potential_in_J/(K·mol_of_atoms)": 22.9}, "structure": {"cell": {"a": 6.291, "b": 6.57, "c": 10.805, "beta": 124.17}, "sites": [["K", "2a", 0, 0, 0], ["K", "4e", 0.2224, 0.0556, 0.7426], ["Y", "2d", 0.5, 0, 0.5], ["F", "4e", 0.1706, 0.1786, 0.4496], ["F", "4e", 0.2507, 0.7328, 0.4225], ["F", "4e", 0.3965, 0.0643, 0.2751]], "relaxed_in": "r²SCAN", "starting_structure": "a calculated one from the Materials Project"}, "notes_on_the_results": {"notes": ["Harmonic phonons in the learned potential PET-OMat, which learned PBE, from moving each atom in a supercell at least 12 Å across. The potential itself relaxed the crystal, to 19.41 Å³ per atom, and every value here is for that structure, which DFT didn't relax. The potential has no electric fields, so a polar insulator's LO–TO splitting is missing, and the top of its spectrum may be too low.", "Stability: no mode is imaginary at the wavevectors that were calculated. Between them the interpolation dips to 29i cm⁻¹ in a few modes, which is probably its own error. But the mode of 10 cm⁻¹ at q = (1/2, 0, 0) is within the calculation's noise of zero, and so might be imaginary. A weak instability to a uniform strain can be missed. Here q is in the reciprocal axes of the conventional cell.", "At Γ the optical modes are at 38, 39, 43, 52, 63, 75, 77, 81, 88, 93, 95, 97, 98, 99, 100, 106, 106, 122, 123, 124, 133, 134, 135, 138, 144, 145, 146, 151, 154, 159, 161, 166, 182, 185, 186, 191, 205, 209, 210, 211, 215, 218, 220, 232, 233, 343, 353, 354, 354, 359, 362, 376, 377, 380, 394, 443 and 445 cm⁻¹. The whole spectrum's top is 452 cm⁻¹.", "On the zone's boundary, where a wave doubles the cell, the lowest mode at each point is 10 cm⁻¹ at q = (1/2, 0, 0), 32 cm⁻¹ at q = (0, 0, 1/2), 33 cm⁻¹ at q = (1/2, 1/2, 1/2), 34 cm⁻¹ at q = (0, 1/2, 1/2), 35 cm⁻¹ at q = (1/2, 0, 1/2), 36 cm⁻¹ at q = (1/2, 1/2, 0) and 37 cm⁻¹ at q = (0, 1/2, 0). The softest has 70% of its kinetic energy on F and 30% on K. F moves furthest.", "Branches, with each element's share of their kinetic energy: 48 from 0 to 255 cm⁻¹ (54% F, 37% K); 10 from 343 to 435 cm⁻¹ (83% F, 16% Y); 2 from 443 to 452 cm⁻¹ (98% F). The widest gap between them spans 88 cm⁻¹. The lowest gap runs from 255 to 343 cm⁻¹, and the frequency of its upper edge is 1.34 times that of its lower edge.", "The mean frequency is 182 cm⁻¹. By element it is 119 for K, 189 for Y and 213 for F. At 298 K the root-mean-square displacement along one axis, averaged over all directions, is 0.227 Å for K, 0.169 Å for Y and 0.270 Å for F. No displacement here counts as a value, and each may be far off, since they rest on the longest waves, which the interpolation makes too soft.", "The zero-point energy is 33.9 meV per atom, and the vibrational free energy, with it, is −23 meV per atom at 298 K, −160 at 600 K and −401 at 1000 K. At 298 K the entropy is 34.6 and the heat capacity at constant volume 22.9 J/(K·mol of atoms), which is 92% of 3R. These leave out anharmonicity, thermal expansion and any part of the electrons or spins.", "Along (ζ, 0, 0), ζ = 0: 0 (×3), 38, 39, 43, 52, 63, 75, 77, 81, 88, 93, 95, 97, 98, 99, 100, 106, 106, 122, 123, 124, 133, 134, 135, 138, 144, 145, 146, 151, 154, 159, 161, 166, 182, 185, 186, 191, 205, 209, 210, 211, 215, 218, 220, 232, 233, 343, 353, 354, 354, 359, 362, 376, 377, 380, 394, 443, 445; ζ = 1/4*: 29i, 23, 26, 33, 49, 53, 54, 64, 65, 70, 75, 80, 82, 89, 94, 98, 100, 105, 110, 111, 117, 122, 126, 126, 132, 140, 143, 145, 149, 150, 150, 157, 159, 163, 168, 180, 186, 188, 198, 199, 206, 207, 209, 210, 223, 230, 231, 245, 346, 349, 354, 357, 360, 362, 363, 387, 405, 411, 444, 448; ζ = 1/2: 10, 40, 43, 46, 50, 51, 59, 61, 69, 74, 75, 88, 89, 89, 93, 95, 100, 101, 109, 112, 122, 124, 126, 132, 133, 134, 141, 145, 146, 151, 154, 159, 160, 163, 166, 171, 190, 193, 198, 199, 202, 202, 208, 210, 232, 237, 242, 243, 347, 349, 358 (×2), 359, 359, 361, 373, 427, 435, 445, 447.", "Along (0, ζ, 0), ζ = 0: as above; ζ = 1/4*: 25, 25, 28, 40, 44, 51, 54, 67, 69, 74, 79 (×2), 89, 93, 101, 102, 102, 104, 107, 116, 118, 119, 124, 128, 134, 135, 139, 140, 149, 150, 157, 161, 161, 167, 168, 175, 187, 189, 199, 200, 205, 206, 209, 212, 219, 220, 231, 245, 343, 350, 354, 359, 365, 366, 372, 384, 392, 406, 444, 450; ζ = 1/2: 37 (×2), 43 (×2), 57 (×2), 63 (×2), 72 (×2), 74 (×2), 83 (×2), 101 (×2), 106 (×2), 114 (×2), 116 (×2), 132 (×2), 139 (×2), 140 (×2), 146 (×2), 155 (×2), 167 (×2), 172 (×2), 189 (×2), 202 (×2), 206 (×2), 209 (×2), 227 (×2), 237 (×2), 346 (×2), 358 (×2), 369 (×2), 373 (×2), 424 (×2), 445 (×2).", "Along (0, 0, ζ), ζ = 0: as above; ζ = 1/4*: 17, 20, 24, 33, 39, 48, 51, 59, 71, 80, 84, 86, 90, 92, 97, 103, 105, 109, 111, 113, 118, 121, 125, 131, 133, 138, 138, 141, 142, 148, 156, 157, 159, 160, 169, 180, 186, 186, 200, 206, 207, 210, 213, 218, 219, 219, 229, 234, 344, 350, 355, 360, 360, 362, 371, 378, 386, 414, 444, 446; ζ = 1/2: 32 (×2), 36 (×2), 39 (×2), 59 (×2), 71 (×2), 82 (×2), 96 (×2), 103 (×2), 107 (×2), 115 (×2), 122 (×2), 128 (×2), 132 (×2), 136 (×2), 146 (×2), 158 (×2), 160 (×2), 174 (×2), 188 (×2), 207 (×2), 211 (×2), 216 (×2), 223 (×2), 228 (×2), 347 (×2), 357 (×2), 362 (×2), 377 (×2), 416 (×2), 444 (×2)."], "on_the_method": {"caveats": ["The mode of 10 cm⁻¹ at q = (1/2, 0, 0) is within the calculation's noise of zero, and so might be imaginary.", "Stability: no mode is imaginary at the wavevectors that were calculated. Between them the interpolation dips to 29i cm⁻¹ in a few modes, which is probably its own error. But the mode of 10 cm⁻¹ at q = (1/2, 0, 0) is within the calculation's noise of zero, and so might be imaginary."]}}, "run_times": {"this_calculation": ["The learned potential PET-OMat, relaxation, and finite-displacement phonons in a supercell (160 atoms, 120 displacements): 38 s on 4 vCPUs (Intel Xeon).", "phonopy, phonon spectrum and thermal properties from given force constants (20 atoms): 2 s on 4 vCPUs (Intel Xeon).", "phonopy, phonon dispersion from given force constants (20 atoms): 2 s on 4 vCPUs (Intel Xeon).", "Together these used 2.8 vCPU-minutes."]}}